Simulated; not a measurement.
{"formula": "SrMnN2", "space_group": "Cmce", "property": "relaxed structure and formation energy", "method": {"name": "r²SCAN", "program": "dft", "known_error": "On compounds other than oxides and halides in our tests, it missed measured formation enthalpies by 0.06 eV per atom and volumes by 1.6% on average. Its competing phases and elements may have used any of our builds. Put on one zero, their energies agreed within 0.13 meV per atom in nine of ten, but about one magnetic run in fifty ended in another state."}, "notes": ["A learned potential took the relaxation's first steps, and DFT finished it. No distortion of lower symmetry was looked for, except any that an order of spins or orbitals brings, so the crystal may be unstable against one.", "The hull is built from a list of measured and predicted phases of these elements, in the same method. Most of those were relaxed by a learned potential and then loosely by DFT, which in a few left the potential's cell as it was.", "In our tests the cohesive energies of 22 transition metals missed by 0.4 eV per atom on average, and a compound carries its elements' errors in proportion.", "A label such as N1 counts that element's sites, in the structure's order.", "The formation energy is relative to fcc Sr (ferromagnetic in r²SCAN, unlike the real metal; the moments lower that metal by about 8 meV per Sr atom), antiferromagnetic δ-Mn (lower in r²SCAN than its usual form) and N₂ molecules.", "r²SCAN can choose the wrong magnetic order, or give one to a crystal that really has none."], "caution": "Some of these results are doubtful; see the notes after them.", "values": {"formation_energy_eV_per_atom": -0.804, "energy_above_hull_meV_per_atom": 36, "cohesive_energy_eV_per_atom": 4.45, "band_gap_eV": 0.19, "gap_is_direct": false, "least_direct_gap_eV": 0.3, "density_g_per_cm3": 4.95, "volume_Å3_per_atom": 14.32, "magnetic_order": "antiferromagnetic", "kind_of_order_is_decided_in_this_method": true, "net_moment_μB_per_formula_unit": 0.0, "dimensions_of_bonding": 3, "is_polar": false, "nearest_neighbours_Å": {"Mn–N": 1.79, "Sr–N": 2.52}, "neighbours": {"Sr": "8 N at 2.52 to 2.93 Å", "Mn": "4 N (1 at 1.79, 2 at 1.81 and 1 at 1.89 Å) and 1 Mn at 2.51 Å [MnN₄, with angles of 94, 98, 109 and 123°]", "N1": "2 Mn at 1.81 Å (122° apart) and 4 Sr (2 at 2.75 and 2 at 2.87 Å)", "N2": "2 Mn at 1.79 and 1.89 Å (86° apart) and 4 Sr (1 at 2.52, 2 at 2.86 and 1 at 2.93 Å)"}, "shortest_distances_of_other_pairs_Å": {"Sr–Mn": 3.08, "Sr–Sr": 3.46}, "lowest_mixture_of_other_formulas": [{"formula": "Sr2MnN3", "space_group": "P-1", "share_of_atoms": 0.75, "formation_energy_eV_per_atom": -0.923, "structure_is_by_analogy": true}, {"formula": "MnN", "space_group": "Fm-3m", "share_of_atoms": 0.25, "formation_energy_eV_per_atom": -0.587, "structure_is_from": "the Materials Project"}], "energy_above_that_mixture_meV_per_atom": 36}, "structure": {"cell": {"a": 5.468, "b": 11.468, "c": 7.307}, "sites": [["Sr", "8f", 0, 0.1702, 0.0738], ["Mn", "8f", 0, 0.0641, 0.6394], ["N", "8e", 0.25, 0.3595, 0.25], ["N", "8f", 0, 0.099, 0.4005]], "relaxed_in": "r²SCAN", "before_relaxation": {"source": "a guess, made by putting other elements into a structure that a learned potential had relaxed, and scaling its cell", "space_group": "Cmce", "cell": {"a": 5.694, "b": 11.002, "c": 7.437}, "sites": [["Sr", "8f", 0, 0.1606, 0.0578], ["Mn", "8f", 0, 0.0559, 0.6332], ["N", "8e", 0.25, 0.3961, 0.25], ["N", "8f", 0, 0.1145, 0.402]]}}, "notes_on_the_results": {"notes": ["The crystal's relaxation moved far from the starting structure.", "Through its 8 N, Sr shares faces with 6 Sr and 1 Mn, edges with 3 Mn, and corners with 4 Sr and 7 Mn. Through its 4 N, Mn shares a face with 1 Sr, edges with 3 Sr and 1 Mn, and corners with 7 Sr and 2 Mn (Mn–N–Mn 122°).", "Another structure of this formula, one from the Materials Project in space group P2_1/c, lies 4 meV per atom below the crystal, which counts as a tie, and its volume is about 3% larger.", "The band gap is indirect, from a point near k = (0.4, 0, 0.5) to a point near k = (0.17, 1, 0.21). The least direct gap lies at a point near k = (0.43, 0, 0.5). Here k is in the reciprocal axes of the conventional cell.", "Calculated moments can open a gap as narrow as this crystal's in one that is really a metal, as r²SCAN's do in TaSe₂, though a real gap may also be wider."]}, "run_times": {"relaxation_and_ground_state": ["The learned potential PET-OMat, first guess at the structure, which DFT may not use (16 atoms): 13 s on 4 vCPUs (AMD EPYC).", "r²SCAN single point, 2 runs (16 atoms): 14 s (240 k-points, light settings) and 16 s (48 k-points, spin-polarised) on 4 vCPUs (AMD EPYC).", "r²SCAN single point, 29 runs (spin-polarised): from 11 s (16 atoms, 300 k-points, light settings) to 54 s (32 atoms, 150 k-points, light settings) on 16 vCPUs, summing to 8.8 min.", "r²SCAN relaxation, 9 runs (spin-polarised): from 13 s (16 atoms, 192 k-points, 2 steps) to 56 s (32 atoms, 96 k-points, 11 steps) on 16 vCPUs, summing to 4.2 min.", "r²SCAN single point with band energies, 2 runs (16 atoms, 192 k-points, spin-polarised): 26 s (bands at 34 k-points) and 29 s (bands at 100 k-points) on 16 vCPUs (AMD EPYC).", "Together these used 3.8 vCPU-hours."]}}